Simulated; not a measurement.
{"formula": "BaSn(SO4)2", "space_group": "P-3", "property": "Mössbauer parameters", "of": {"nucleus": "119Sn"}, "method": {"name": "r²SCAN", "program": "dft", "known_error": "In our tests its isomer shifts missed 27 measured ones by 0.12 mm/s on average, and its splittings were typically a quarter off, and too large for tin(II)."}, "notes": ["The parameters are for atoms at rest. Velocities are for the γ ray of 23.87 keV. The splitting has the sign of eQVzz, for the excited level's tabulated quadrupole moment Q of −132 mb (Stone, IAEA, INDC(NDS)-0833, 2021).", "The isomer shift is against CaSnO₃ or SnO₂, from the density at the nucleus by a straight line that is fitted to the measured shifts of 27 sites. How well it ranks similar crystals hasn't been tested.", "Spin–orbit coupling is left out, which can move the gradients at and beside Sn. In our tests it moved some heavy elements' by next to nothing, and Bi's in Bi₂Se₃ by over half.", "The remaining notes are on the crystal's structure and ground state.", "The gap in r²SCAN is typically 20 to 30% too narrow, by our tests."], "structure": {"cell": {"a": 5.154, "c": 8.264}, "sites": [["Ba", "1a", 0, 0, 0], ["Sn", "1b", 0, 0, 0.5], ["S", "2d", "1/3", "2/3", 0.2274], ["O", "2d", "1/3", "2/3", 0.0482], ["O", "6g", 0.0926, 0.3704, 0.2849]], "relaxed_in": "r²SCAN", "starting_structure": "a calculated one from the Alexandria database"}, "values": {"sites": {"Sn": {"isomer_shift_mm_per_s": 4.65, "quadrupole_splitting_mm_per_s": 0.39, "Vzz_1e21_V_per_m2": -4.66, "asymmetry": 0, "Vzz_axis": "along c"}}}, "ground_state": {"method": "r²SCAN", "program": "dft", "energy_above_hull_meV_per_atom": 91, "magnetic_order": "none"}, "notes_on_the_results": {"notes": ["By Löwdin's projections, Sn's valence shell holds 1.92 s and 0.93 p electrons, of which the p orbital along the axis of Vzz holds 0.36 electrons, and the two across it 0.29 each on average. These counts move charge from anions to cations, so they compare only between sites with like neighbours, and to about 0.03 electron. In our tests an imbalance of under 0.2 electron followed the gradient poorly. In a few test crystals an s electron was worth about +3.6 mm/s of shift, and a p electron −0.4."]}, "run_times": {"this_property": ["r²SCAN single point with electric field gradients (12 atoms, 245 k-points): 10 s on 4 vCPUs (AMD EPYC).", "r²SCAN single point (12 atoms, 245 k-points): 15 s on 4 vCPUs (AMD EPYC).", "Together these used 1.7 vCPU-minutes."]}}